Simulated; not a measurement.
{"formula": "RuHCl5", "space_group": "C2/c", "property": "Bader charges", "method": {"name": "r²SCAN+rVV10, with Bader's analysis of the density", "program": "our DFT code", "known_error": "In our tests on over 100 crystals, our DFT code's and VASP's mean charges of an element differed by 0.01 e in the median, and by about 0.3 e at most, in perchlorates, where our DFT code's match a calculation with all the electrons."}, "notes": ["A Bader charge is not an oxidation state: in a salt it's usually smaller, and in an alloy it also counts how the atoms share the space.", "Our own script averages the atoms' charges, and gives any maximum of the density on a bond between two like atoms of a non-metal or metalloid to those atoms.", "The remaining notes are on the crystal's structure and ground state.", "Without a U, the gap in r²SCAN+rVV10 of a compound with moments on an open d shell can be several times too narrow.", "r²SCAN+rVV10 can choose the wrong magnetic order, or give one to a crystal that really has none."], "caution": "The crystal's structure or ground state is in some doubt; see the notes after the results.", "structure": {"cell": {"a": 11.66, "b": 6.439, "c": 8.46, "beta": 112.28}, "sites": [["Ru", "4a", 0, 0, 0], ["H", "4e", 0, 0.3237, 0.25], ["Cl", "4e", 0, 0.8284, 0.25], ["Cl", "8f", 0.0849, 0.3127, 0.4419], ["Cl", "8f", 0.1934, 0.1184, 0.1413]], "relaxed_in": "r²SCAN+rVV10", "starting_structure": "a calculated one from the Alexandria database"}, "values": {"mean_charges_e": {"Ru": 1.38, "H": 0.42, "Cl": -0.36}, "mean_basin_volumes_Å3": {"Ru": 12.6, "H": 2.5, "Cl": 26.4}}, "ground_state": {"method": "r²SCAN+rVV10", "program": "our DFT code", "energy_above_hull_meV_per_atom": 30, "magnetic_order": "antiferromagnetic"}, "notes_on_the_results": {"notes": ["The remaining notes are on the crystal's structure and ground state.", "The ground state leaves out spin–orbit coupling, which is strong on Ru, and can change or remove the moments, and with them the order and any gap."]}, "run_times": {"this_property": ["Our DFT code, r²SCAN+rVV10 single point with Bader charges (28 atoms, 72 k-points, spin-polarised): 67 s on 16 vCPUs (Intel Xeon)."]}}